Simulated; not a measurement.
{"formula": "Bi2MnTe4", "space_group": "R-3m", "property": "vacancy", "of": {"defect": "Mn vacancy", "charge": 0}, "method": {"name": "r²SCAN+rVV10 supercell, relaxed in a fixed cell", "program": "dft", "known_error": "In 25 pure metals the vacancy's energy was 0.3 eV from the measured one on average and up to 1.1 eV off, and five vacancies other than O's in compounds with a gap were 0.2 to 1.1 eV too low; no alloy or metallic compound was checked, and of magnetic compounds only two oxides, whose O vacancies were 0.3 and 0.9 eV too high."}, "notes": ["It is in an antiferromagnetic supercell of 98 atoms that repeats every 11.4 Å.", "In the compound the chemical potential of Mn is at most its element's, and wherever it is lower, the vacancy costs less by as much.", "This functional tends to spread holes that may really be localised, with a distortion and a deep level, and no starting structure was made to localise a single one.", "Only the neutral defect was calculated, though in a crystal with a gap a charged one may cost less.", "The values leave out spin–orbit coupling.", "The remaining notes are on the crystal's structure and ground state.", "Without spin–orbit coupling, the gap in r²SCAN+rVV10 of a compound of Pb, Bi or Po can be far wider than the real one, as it is in PbTe and Bi₂Te₃.", "With spin–orbit coupling a gap in r²SCAN+rVV10 is usually too narrow, so it needn't be nearer the real one than the gap without.", "r²SCAN+rVV10 can choose the wrong magnetic order, or give one to a crystal that really has none."], "structure": {"cell": {"a": 4.314, "c": 41.632}, "sites": [["Bi", "6c", 0, 0, 0.4218], ["Mn", "3a", 0, 0, 0], ["Te", "6c", 0, 0, 0.1301], ["Te", "6c", 0, 0, 0.2962]], "relaxed_in": "r²SCAN+rVV10", "starting_structure": "a measured one from the Crystallography Open Database"}, "values": {"formation_energy_with_its_atom_put_in_its_element_eV": 1.48, "the_same_with_no_atom_moved_eV": 1.81, "element_as": "antiferromagnetic δ-Mn (space group Im-3m, lower in r²SCAN+rVV10 than its usual form)", "change_of_net_moment_muB": null}, "ground_state": {"method": "r²SCAN+rVV10", "program": "dft", "energy_above_hull_meV_per_atom": 12, "magnetic_order": "antiferromagnetic"}, "notes_on_the_results": {"notes": ["Relaxing moves the nearest atoms: 6 Te by 0.07 Å outwards.", "It has a net moment of 6.48 μB. This cell's electrons don't divide between the spins in whole numbers, as a lone defect's would, so its moment is unsure. The crystal's gap in r²SCAN+rVV10 is 0.91 eV, and the vacancy leaves 2.0 holes in the valence band or near it. Electrons or holes crowd the band of so small a cell, and an estimate of that, 0.22 eV, has been taken off the energy. Even so, the vacancy's energy can lie 0.5 eV from a lone one's.", "A learned potential (PET-OMat) gave DFT its first guess, and found no other low minimum by pushing the atoms around this vacancy. Three further starting structures for DFT had a new bond between two of the vacancy's anions, or one anion moved into the empty site. Those gave no clearly lower form."]}, "run_times": {"this_property": ["The learned potential PET-OMat, relaxations of a supercell with a vacancy (97 atoms, 1 defect position): 51 s on 16 vCPUs (AMD EPYC).", "r²SCAN+rVV10 relaxation in a fixed cell, 5 runs (4 k-points, spin-polarised): from 83 s (97 atoms, 4 steps) to 15 min (97 atoms, 20 steps) on 16 vCPUs (AMD EPYC), summing to 26 min.", "r²SCAN+rVV10 single point, 7 runs (spin-polarised): from 12 s (14 atoms, 112 k-points) to 2.2 min (97 atoms, 4 k-points) on 16 vCPUs (AMD EPYC), summing to 9.7 min.", "r²SCAN+rVV10 single point (14 atoms, 28 k-points, spin-polarised): 14 s on 4 vCPUs (AMD EPYC).", "Together these used 9.7 vCPU-hours.", "Its runs, timed or not, include those on the perfect crystal, but not any shared ones behind its element's energy."]}}